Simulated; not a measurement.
{"formula": "La5Ge6", "space_group": "Cmmm", "property": "electric field gradients and quadrupole couplings", "method": {"name": "r²SCAN", "program": "dft", "known_error": "In our tests on 74 crystals, none a known magnet or with a U, 83 quadrupole couplings lay typically 10% from the measured ones, but small ones can be far off, and in four salts with nearly degenerate d orbitals Fe's Mössbauer splittings were mostly 1.6 to 3 times too large."}, "notes": ["The gradients are those of the magnetic state, whose order, uneven filling of the orbitals or slight distortion can give a site a gradient or an asymmetry that the structure's symmetry forbids. An NQR line leaves out the hyperfine field of that order, which would split it."], "caution": "Some of these results are doubtful; see the notes after them.", "values": {"sites": null}, "structure": {"cell": {"a": 4.139, "b": 30.222, "c": 4.603}, "sites": [["La", "2a", 0, 0, 0], ["La", "4i", 0, 0.3874, 0], ["La", "4j", 0, 0.1974, 0.5], ["Ge", "4i", 0, 0.2784, 0], ["Ge", "4j", 0, 0.0938, 0.5], ["Ge", "4j", 0, 0.4587, 0.5]], "relaxed_in": "r²SCAN", "starting_structure": "a calculated one from the Alexandria database"}, "ground_state": {"method": "r²SCAN", "program": "dft", "energy_above_hull_meV_per_atom": 33, "magnetic_order": "ferromagnetic", "kind_of_order_is_decided_in_this_method": false}, "notes_on_the_results": {"notes": ["The gradients are for atoms at rest. Vzz is the tensor's principal value of largest size, in 10²¹ V/m², and η its asymmetry. C_Q is the size of eQVzz/h, for ¹³⁹La, which has spin 7/2 and Q = +206 mb (Stone, IAEA, INDC(NDS)-0833, 2021). A site's number counts its element's sites in the structure's order. None is given as a value, since a gradient at La didn't settle.", "At La1, Vzz = +3.81 along b and η = 0.95, so ¹³⁹La has C_Q = 19.0 MHz and its highest NQR line at 3.67 MHz.", "The gradient at La2 didn't settle, since its Vzz of about +3.91 changes by 1.06 on a coarser mesh of k-points.", "The gradient at La3 didn't settle, since its Vzz of about −4.27 changes by 1.63 on a coarser mesh of k-points.", "Vzz at other sites: Ge1 −11.4, Ge2 −12.2, Ge3 −13.0.", "At another element's site that isn't called unsure, a coarser mesh of k-points may change the gradient by up to a quarter, or by 0.04 × 10²¹ V/m² where it is small.", "The remaining notes are on the crystal's structure and ground state.", "The magnetic order is undecided, since the lowest states are too close to rank with confidence. DFT often gives a metal weak moments that the real one lacks, so this one's may not be real."]}, "run_times": {"this_property": ["r²SCAN single point with electric field gradients, 2 runs (11 atoms, spin-polarised): 80 s (630 k-points) and 82 s (432 k-points) on 16 vCPUs (AMD EPYC)."]}}